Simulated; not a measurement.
{"formula": "Ba3SrBiO6", "space_group": "R-3", "property": "electric field gradients and quadrupole couplings", "method": {"name": "r²SCAN", "program": "dft", "known_error": "In our tests on 74 crystals, 83 quadrupole couplings of various elements lay typically 10% from the measured ones, and within 25% four times in five, though small ones can be far off."}, "notes": ["The gradients are for atoms at rest. Vzz is the tensor's principal value of largest size. A coupling is the size of eQVzz/h, for the isotope's tabulated quadrupole moment Q (Stone, IAEA, INDC(NDS)-0833, 2021, and for Bi arXiv:2503.19488). A site's number counts its element's sites in the structure's order. The gradients are calculated with harder PAW data than usual, which can change the gradients at elements other than Bi by about a tenth.", "Spin–orbit coupling is left out, which can move the gradients at and beside Bi. In our tests it moved some heavy elements' by next to nothing, and Bi's in Bi₂Se₃ by over half."], "caution": "Some of these results are doubtful; see the notes after them.", "structure": {"cell": {"a": 10.605, "c": 12.554}, "sites": [["Ba", "18f", 0.0043, 0.3608, 0.2489], ["Sr", "6c", 0, 0, 0.2524], ["Bi", "3a", 0, 0, 0], ["Bi", "3b", 0, 0, 0.5], ["O", "18f", 0.0183, 0.1858, 0.3837], ["O", "18f", 0.0273, 0.8525, 0.899]], "relaxed_in": "r²SCAN", "starting_structure": "a guess, made by putting other elements into another crystal's structure, and relaxing or resizing it with learned potentials"}, "values": {"sites": {"Ba": {"Vzz_1e21_V_per_m2": -7.95, "asymmetry": 0.83, "isotope": "137Ba", "quadrupole_coupling_size_MHz": 45.4, "highest_NQR_line_MHz": 25.1}, "Sr": {"Vzz_1e21_V_per_m2": -10.5, "asymmetry": 0.0, "isotope": "87Sr", "quadrupole_coupling_size_MHz": 77.5, "highest_NQR_line_MHz": 12.9}, "Bi1": {"Vzz_1e21_V_per_m2": -6.03, "asymmetry": 0.0, "Vzz_axis": "along c", "isotope": "209Bi", "quadrupole_coupling_size_MHz": 61.5, "highest_NQR_line_MHz": 10.2}, "Bi2": {"Vzz_1e21_V_per_m2": -6.26, "asymmetry": 0.0, "Vzz_axis": "along c", "isotope": "209Bi", "quadrupole_coupling_size_MHz": 63.9, "highest_NQR_line_MHz": 10.6}, "O1": {"Vzz_1e21_V_per_m2": 2.3, "asymmetry": 0.74, "isotope": "17O", "quadrupole_coupling_size_MHz": 1.42, "highest_NQR_line_MHz": 0.393}, "O2": {"Vzz_1e21_V_per_m2": 9.42, "asymmetry": 0.1, "isotope": "17O", "quadrupole_coupling_size_MHz": 5.83, "highest_NQR_line_MHz": 1.75}}}, "ground_state": {"method": "r²SCAN", "program": "dft", "energy_above_hull_meV_per_atom": 7, "magnetic_order": "none"}, "notes_on_the_results": {"notes": ["By Löwdin's projections, Bi1's p orbital along the axis of Vzz holds 0.60 electrons, and the two across it 0.58 each on average; Bi2's p orbital along the axis of Vzz holds 0.59 electrons, and the two across it 0.58 each on average. These counts move charge from anions to cations, so they compare only between sites with like neighbours, and to about 0.03 electron. In our tests an imbalance of under 0.2 electron followed the gradient poorly.", "Where the asymmetry is near 1, Vzz's sign and axis say little.", "The remaining notes are on the crystal's structure and ground state.", "At its size, the gap in r²SCAN is typically 20 to 40% too narrow, by our tests, and can be under half the real one."]}, "run_times": {"this_property": ["r²SCAN single point with electric field gradients (22 atoms, 108 k-points, 800 eV cutoff): 18 s on 16 vCPUs (AMD EPYC).", "r²SCAN single point (22 atoms, 108 k-points): 11 s on 16 vCPUs (AMD EPYC).", "Together these used 7.7 vCPU-minutes."]}}